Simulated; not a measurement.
{"formula": "CoIr", "space_group": "C2/m", "property": "altermagnetism and spin splitting", "method": {"name": "r²SCAN", "program": "dft", "known_error": "Its classing of a given order agreed with a second analysis for all 137 antiferromagnets in our tests, so it is as sure as the calculated order and structure."}, "notes": ["The values leave out spin–orbit coupling.", "The remaining notes are on the crystal's structure and ground state.", "r²SCAN puts the magnetic metals Cr, Fe and Co too low in energy beside many of their compounds, so one that has been made can seem unstable, most of all where that element is among its competing phases.", "r²SCAN can give a metal moments that are too large, or that the real one lacks, and can choose the wrong order."], "caution": "The crystal's structure or ground state is in some doubt; see the notes after the results.", "values": {"is_altermagnet": false, "largest_spin_moment_within_a_sphere_μB": 1.9}, "structure": {"cell": {"a": 8.678, "b": 2.666, "c": 4.452, "beta": 100.86}, "sites": [["Co", "4i", 0.1263, 0, 0.3802], ["Ir", "4i", 0.3754, 0, 0.1336]], "relaxed_in": "r²SCAN", "starting_structure": "a calculated one from the Alexandria database"}, "ground_state": {"method": "r²SCAN", "program": "dft", "energy_above_hull_meV_per_atom": 59, "magnetic_order": "antiferromagnetic"}, "notes_on_the_results": {"notes": ["In the calculated order, spins are parallel out to 2.67 Å, and opposed in all of the Co–Co pairs at 3.67 Å and in none at 3.73 Å. The real crystal's pattern can be another.", "It isn't an altermagnet, since a translation takes one spin's atoms to the other's, which makes the two spins' bands the same at every k-point. None of the orders that were searched is one.", "The remaining notes are on the crystal's structure and ground state.", "Another structure of this formula, one from the Materials Project in space group P-6m2, lies 48 meV per atom below the crystal."]}}